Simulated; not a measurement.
{"formula": "C13H13FO4", "space_group": "P2_1", "property": "orbital make-up of the electronic states", "method": {"name": "r²SCAN+rVV10, with Löwdin's projections of the states", "program": "our DFT code", "known_error": "In our tests on 61 crystals, our DFT code and VASP agreed within 0.05 eV on a centre and 1 point on a share nine times in ten, but another choice of orbitals often changes a share by 10 to 60% of itself, and typically moves a centre by 0.1 eV, or by 0.3 for an early metal's d and 0.7 for a metal's p."}, "notes": ["Our DFT code projects the states on free atoms' orbitals, made orthogonal by Löwdin's method, and our own script averages over energy, so counts and shares are approximate.", "A shell's centre is the mean energy of the middle 80% of its filled states, over all its element's atoms, and its marks are the means around their 10% and 90% points. Its count includes its share of the bonds, so a formally empty shell has one too.", "Energies are from the valence-band top, and states are counted down to −12 eV. A shell may have gaps between its marks, so its centre is a mean and needn't be a level. Weight in a distant band can pull a mark far out, and the centre too.", "The shares of the highest filled and the lowest empty state are means over any states that are degenerate with them. Those within 0.3 eV can differ, since a flatter band nearby can outweigh that state.", "The rest of the states lies in shells that aren't named, such as most elements' outer s, or in no orbital, as between the atoms.", "The remaining notes are on the crystal's structure and ground state.", "In a crystal of molecules, the gap in r²SCAN+rVV10 was typically 35 to 45% narrower than by G₀W₀ in our tests."], "caution": "Some of these results are doubtful; see the notes after them.", "values": {"filled_shells": {"C 2p": {"electrons_per_atom": 2.7, "centre_eV": -4.87, "lower_mark_eV": -9.5, "upper_mark_eV": -0.8}, "H 1s": {"electrons_per_atom": 0.7, "centre_eV": -5.32, "lower_mark_eV": -10.0, "upper_mark_eV": -1.6}, "O 2p": {"electrons_per_atom": 4.5, "centre_eV": -3.68, "lower_mark_eV": -8.9, "upper_mark_eV": -0.5}, "F 2p": {"electrons_per_atom": 5.4, "centre_eV": -4.76, "lower_mark_eV": -7.8, "upper_mark_eV": -2.2}}, "shares_within_0.3_eV_of_the_valence_band_top_percent": {"O 2p": 61, "C 2p": 25, "H 1s": 10, "F 2p": 1, "the rest": 4}, "shares_within_0.3_eV_of_the_conduction_band_bottom_percent": {"C 2p": 89, "O 2p": 2, "H 1s": 1, "the rest": 8}, "shares_of_the_highest_filled_state_percent": {"O 2p": 59, "C 2p": 27, "H 1s": 10, "the rest": 3}, "shares_of_the_lowest_empty_state_percent": {"C 2p": 87, "H 1s": 2, "O 2p": 2, "the rest": 9}}, "structure": {"cell": {"a": 6.086, "b": 10.53, "c": 8.704, "beta": 106.78}, "sites": [["C", "2a", 0.0256, 0, 0.2032], ["C", "2a", 0.023, 0.6995, 0.4383], ["C", "2a", 0.0298, 0.5552, 0.2137], ["C", "2a", 0.0439, 0.9805, 0.0348], ["C", "2a", 0.1192, 0.7932, 0.5504], ["C", "2a", 0.139, 0.656, 0.3324], ["C", "2a", 0.1482, 0.3974, 0.071], ["C", "2a", 0.221, 0.5043, 0.7891], ["C", "2a", 0.3334, 0.8428, 0.5567], ["C", "2a", 0.355, 0.7051, 0.3396], ["C", "2a", 0.371, 0.4115, 0.024], ["C", "2a", 0.3718, 0.6029, 0.8985], ["C", "2a", 0.4515, 0.7981, 0.4522], ["H", "2a", 0.0258, 0.8264, 0.6316], ["H", "2a", 0.1116, 0.9212, 0.2779], ["H", "2a", 0.1019, 0.2969, 0.0659], ["H", "2a", 0.1337, 0.0245, 0.768], ["H", "2a", 0.1432, 0.1596, 0.5665], ["H", "2a", 0.2132, 0.9412, 0.0404], ["H", "2a", 0.2265, 0.5095, 0.6652], ["H", "2a", 0.2736, 0.6854, 0.9168], ["H", "2a", 0.3813, 0.3369, 0.5413], ["H", "2a", 0.4106, 0.9171, 0.6412], ["H", "2a", 0.4443, 0.6704, 0.2568], ["H", "2a", 0.5023, 0.3457, 0.0907], ["H", "2a", 0.5153, 0.6319, 0.8547], ["O", "2a", 0.0128, 0.0967, 0.9465], ["O", "2a", 0.1768, 0.4466, 0.2283], ["O", "2a", 0.3239, 0.3867, 0.858], ["O", "2a", 0.4609, 0.5362, 0.0476], ["F", "2a", 0.1422, 0.1114, 0.2666]], "relaxed_in": "r²SCAN+rVV10", "starting_structure": "a measured one from the Crystallography Open Database"}, "ground_state": {"method": "r²SCAN+rVV10", "program": "our DFT code", "energy_above_hull_meV_per_atom": 269, "magnetic_order": "none"}, "notes_on_the_results": {"notes": ["What a shell has below the lowest energy that is counted, as in the 2s bands of N, O and F, is left out, so its count can be short. That limit may run through a band here, so the marks and centres of H 1s may depend on it.", "The remaining notes are on the crystal's structure and ground state.", "Its volume ends 5% smaller than in the measured structure from which it began. The calculation leaves out thermal and zero-point expansion."]}, "run_times": {"this_property": ["Our DFT code, r²SCAN+rVV10 single point with density of states (62 atoms, 45 k-points, 420-point k-mesh for the density of states): 3.0 min on 16 vCPUs (AMD EPYC)."]}}